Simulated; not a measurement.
{"reaction": "AsEt2 → AsEt + Et", "what": "Loss of Et from diethylarsenic as a radical, in the gas", "ligands": {"Et": "ethyl"}, "about": "Each species is calculated as one uncharged molecule in vacuum, in its lowest form found, whatever its form in a real solid, liquid or vapour. Molecules are chosen to fill series, and some have never been made.", "series": ["Loss of Et from MEt2 as a radical, in the gas", "Loss of X from AsX2 as a radical, in the gas", "Loss of Et from AsEtₙ as a radical, in the gas"], "method": {"program": "The DFT code, in Gaussian basis sets, with all electrons and scalar relativity (X2C).", "structures": "Shapes, conformers and spins were searched with the learned potential OrbMol-v2. The lowest few of each spin were then relaxed in PBE0-D3(BJ), which also gave the harmonic vibrations. That used x2c-TZVPPall on C and H, and the energies' basis on other atoms.", "energies": "Single points on those structures, each with a search for lower electronic states, in x2c-TZVPPall (quadruple zeta from K on) with added diffuse functions, and with no counterpoise correction. Open shells are unrestricted, and so is a singlet where that lowers it. Each species has the spin that is lowest in ωB97M-V, which is the main method. ωB97M(2) is a double hybrid.", "CCSD(T)": "On restricted Hartree–Fock orbitals, in x2c-TZVPPall, plus MP2's change on going to x2c-QZVPPall with added diffuse functions. Hf to Hg instead have cc-pwCVTZ-PP and cc-pwCVQZ-PP, with core potentials. The valence is correlated, with any shells just under it, and the rest is frozen. It isn't extrapolated to a complete basis.", "thermal_terms": "An ideal gas at 1 bar, of rigid rotors with PBE0-D3(BJ)'s unscaled harmonic vibrations. The entropy of modes under about 100 cm⁻¹ is damped by Grimme's formula. Only one conformer counts, so entropies and free energies of floppy molecules are rough. All the methods share these terms, and the spin–orbit shift.", "charges_and_bond_orders": "Intrinsic charges and spin populations come from the DFT code's own form of intrinsic atomic orbitals, and bond orders are Wiberg–Mayer indices in similar orbitals.", "spin_orbit_coupling": "Only degenerate radicals' first-order lowering is counted, from their PBE0 orbitals, or for a free atom from the DFT code's built-in PBE atom."}, "check_against_measurements": "On 36 measured main-group bond enthalpies (nearly all to H, halogens or alkyls, and none of them to Ga or In), ωB97M-V is off by a mean of 10 kJ/mol (3.1%), and passes the marks that were set beforehand. Its changes between like molecules are 18% off, and 40 of the 40 clear ones have the right sign. The other methods' mean errors are PBE0-D3(BJ) 4.7% on 39, r²SCAN-D4 5.4% on 39, ωB97M(2) 3.3%, CCSD(T) 3.3% on 38. Cases that the two ωB97M functionals were probably fitted to don't count for those.", "check_of_the_search": "Of 139 random reactions that were searched again, with 2.5 times the effort and other random starts, 0 of 263 species and 2 of 32 saddles came out over 4 kJ/mol lower. The largest fall in a barrier was 41 kJ/mol (13%). The reaction enthalpies moved by a mean of 0.1 kJ/mol (0.04%). That leaves out 1 whose repeat hadn't ended.", "products_less_reactants": {"enthalpy_at_298_K_kJ_per_mol": {"ωB97M-V": 239.8, "PBE0-D3(BJ)": 235.8, "r²SCAN-D4": 222.7, "ωB97M(2)": 245.8, "CCSD(T)": 237.9}, "agreement": "The 5 values agree on its sign. They span 23 kJ/mol, or 10% of ωB97M-V's.", "its_parts_kJ_per_mol": {"ωB97M-V electronic energy": 253.1, "spin–orbit shift": 0.0, "PBE0-D3(BJ) zero-point energy": -16.2, "heating to 298 K": 3.0}, "PBE0-D3(BJ)_entropy_at_298_K_J_per_mol_K": 187, "ωB97M-V_Gibbs_energy_at_1_bar_kJ_per_mol": {"298 K": 184, "500 K": 144, "700 K": 105}, "D3(BJ)_dispersion's_part_of_PBE0's_value_kJ_per_mol": 9.1}, "the_broken_bond_in_PBE0-D3(BJ)": {"ligand": "Et", "distances_Å": {"As–C": 1.972}, "bond_order": 0.98, "relaxed_force_constant_N_per_m": 232, "ligand's_intrinsic_charge_e": -0.15, "ligand's_Bader_charge_e": -0.27, "electronic_energy_to_part_the_unrelaxed_fragments_kJ_per_mol": 280, "their_relaxation_afterwards_kJ_per_mol": {"the rest": 0, "the ligand": -31}}, "ceilings_on_the_rate": {"method": "A rough ceiling, as no path was searched: the equilibrium constant, times the rate at which the two products would rejoin if every collision of hard spheres 5 Å across did so, and at most kT/h. A barrier to rejoining, a change of spin or the need to line up makes the real rate lower, perhaps by powers of ten. It's the forward rate alone, in the high-pressure limit, so a small molecule at a reactor's pressure can be far slower, and a surface far faster. The rates aren't checked against measurements, and an error of 10 kJ/mol changes one 8-fold at 300 °C. The methods share their entropies, whose error can be tenfold too, and isn't in the spread.", "200 °C": {"log10_of_the_rate_per_s": {"ωB97M-V": -6.6, "PBE0-D3(BJ)": -6.2, "r²SCAN-D4": -4.7, "ωB97M(2)": -7.3, "CCSD(T)": -6.4}, "spread_across_methods_in_powers_of_ten": 2.5, "in_ωB97M-V": {"set_by": "the products' parting", "ΔH_kJ_per_mol": 239, "log10_of_the_prefactor_of_exp(−ΔH/RT)_per_s": 19.8}}, "300 °C": {"log10_of_the_rate_per_s": {"ωB97M-V": -2.0, "PBE0-D3(BJ)": -1.6, "r²SCAN-D4": -0.4, "ωB97M(2)": -2.5, "CCSD(T)": -1.8}, "spread_across_methods_in_powers_of_ten": 2.1, "in_ωB97M-V": {"set_by": "the products' parting", "ΔH_kJ_per_mol": 239, "log10_of_the_prefactor_of_exp(−ΔH/RT)_per_s": 19.8}}, "400 °C": {"log10_of_the_rate_per_s": {"ωB97M-V": 1.3, "PBE0-D3(BJ)": 1.6, "r²SCAN-D4": 2.6, "ωB97M(2)": 0.8, "CCSD(T)": 1.4}, "spread_across_methods_in_powers_of_ten": 1.8, "in_ωB97M-V": {"set_by": "the products' parting", "ΔH_kJ_per_mol": 238, "log10_of_the_prefactor_of_exp(−ΔH/RT)_per_s": 19.7}}}, "species": [{"species": "AsEt2", "name": "diethylarsenic", "formula": "C4H10As", "spin": "doublet", "⟨S²⟩_in_ωB97M-V": 0.753, "starts_relaxed": {"by the learned potential": 32, "by DFT, until clearly higher": 3}, "in_PBE0-D3(BJ)": {"bonds_to_the_centre": [{"ligand": "Et", "count": 2, "distances_Å": {"As–C": 1.972}, "bond_order": 0.98, "relaxed_force_constant_N_per_m": 232, "ligand's_intrinsic_charge_e": -0.15}], "angles_degrees": {"C–As–C": [96]}, "centre's_charge_e": {"intrinsic": 0.3, "Bader": 0.54}, "centre's_intrinsic_spin_population": 1.0, "dipole_moment_D": 1.29, "highest_filled_level_eV": -5.73, "orbital_gap_eV": 3.53, "zero_point_energy_kJ_per_mol": 341.7, "entropy_at_298_K_J_per_mol_K": 366, "strongest_harmonic_infrared_bands_[cm⁻¹,km/mol]": [[1226, 18], [1493, 27], [3042, 105], [3110, 45], [3120, 55]], "atoms_Å": "As 0.000 0.000 0.000; C -1.375 -1.359 2.178; C -0.668 -1.641 0.865; H -0.709 -0.872 2.893; H -1.738 -2.280 2.640; H -2.236 -0.702 2.033; H -1.336 -2.138 0.155; H 0.187 -2.307 1.012; C 1.417 0.092 -2.545; C 0.772 -0.888 -1.582; H 0.695 0.823 -2.913; H 2.227 0.646 -2.065; H 1.838 -0.422 -3.412; H -0.031 -1.449 -2.069; H 1.497 -1.623 -1.222"}}, {"species": "AsEt", "name": "ethylarsenic", "formula": "C2H5As", "spin": "triplet", "⟨S²⟩_in_ωB97M-V": 2.005, "spins_tried": ["singlet", "triplet"], "starts_relaxed": {"by the learned potential": 34, "by DFT, until clearly higher": 6}, "in_PBE0-D3(BJ)": {"bonds_to_the_centre": [{"ligand": "Et", "count": 1, "distances_Å": {"As–C": 1.969}, "bond_order": 1.01, "relaxed_force_constant_N_per_m": 229, "ligand's_intrinsic_charge_e": -0.13}], "centre's_charge_e": {"intrinsic": 0.13, "Bader": 0.26}, "centre's_intrinsic_spin_population": 1.99, "dipole_moment_D": 1.25, "highest_filled_level_eV": -6.29, "orbital_gap_eV": 3.92, "zero_point_energy_kJ_per_mol": 169.7, "entropy_at_298_K_J_per_mol_K": 298, "strongest_harmonic_infrared_bands_[cm⁻¹,km/mol]": [[555, 13], [1491, 13], [3042, 44], [3109, 19], [3126, 22]], "atoms_Å": "As 0.000 0.000 0.000; C -1.161 0.816 -2.554; C 0.120 0.263 -1.948; H -2.004 0.146 -2.381; H -1.418 1.786 -2.125; H -1.057 0.948 -3.635; H 0.963 0.934 -2.133; H 0.379 -0.703 -2.390"}}, {"species": "Et", "name": "ethyl radical", "formula": "C2H5", "smiles": "[CH2]C", "spin": "doublet", "⟨S²⟩_in_ωB97M-V": 0.753}], "run_times": ["search over shapes, conformers and spins, with the learned potential OrbMol-v2, 3 runs (7 to 15 atoms): 14 to 84 s each on 4 vCPUs (AMD EPYC, Intel Xeon).", "PBE0-D3(BJ) relaxations and vibrations, in the DFT code, 3 runs (7 to 15 atoms): 20 to 199 s each on 4 vCPUs (AMD EPYC).", "single points in four functionals, with PBE0's charges and bond orders, in the DFT code, 3 runs (7 to 15 atoms): 19 to 93 s each on 4 vCPUs (AMD EPYC).", "CCSD(T) in a triple-zeta basis, and MP2 in a quadruple-zeta one, in the DFT code (15 atoms): 272 s on 16 vCPUs (AMD EPYC).", "CCSD(T) in a triple-zeta basis, and MP2 in a quadruple-zeta one, in the DFT code (8 atoms): 51 s on 8 vCPUs (AMD EPYC).", "CCSD(T) in a triple-zeta basis, and MP2 in a quadruple-zeta one, in the DFT code (7 atoms): 9 s on 4 vCPUs (AMD EPYC).", "PBE0-D3(BJ) single points of the two unrelaxed fragments, in the DFT code (8 atoms): 7 s on 4 vCPUs (AMD EPYC)."]}